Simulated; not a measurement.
{"formula": "Zn3BeTe4", "space_group": "P-43m", "property": "point defect", "of": {"defect": "Zn on Be's site"}, "method": {"name": "HSE06 supercell at one k-point, with the atoms held where r²SCAN+rVV10 left them after a search in PBEsol, and corrected for its size", "program": "VASP 6.6.1, with our DFT code for the band gap and the permittivities, and pydefect 0.10.1 for the correction"}, "notes": ["Charges from +2 to −2 were calculated, in a supercell of 48 atoms whose images lie 10.3 Å apart. There, at one mean-value k-point, away from Γ, VASP relaxed 14 defect structures with PBEsol, and then, with r²SCAN+rVV10, the best at each charge that the defect held. A relaxation stops, often at its first step in the second functional, once it is predicted to gain under 4 meV more in the first or 8 meV in the second, and that gain is counted. One that runs out of steps may have up to 50 meV left. The size correction (after Kumagai and Oba) uses a static permittivity of 9.8.", "An electron that might trap itself beside it wasn't sought. Only the nearest neighbours are listed, so longer bonds may be left out.", "The remaining notes are on the crystal's structure and ground state.", "The gap in r²SCAN+rVV10 is typically 20 to 30% too narrow, by our tests.", "With spin–orbit coupling a gap in r²SCAN+rVV10 is usually too narrow, so it needn't be nearer the real one than the gap without."], "caution": "Some of these results are doubtful; see the notes after them.", "values": {"host_band_gap_eV": 2.78, "stable_charges": [0], "transition_levels": []}, "structure": {"cell": {"a": 5.972}, "sites": [["Zn", "3c", 0, 0.5, 0.5], ["Be", "1a", 0, 0, 0], ["Te", "4e", 0.2393, 0.2393, 0.2393]], "relaxed_in": "r²SCAN+rVV10", "starting_structure": "a calculated one, made by putting other elements into a structure from the Materials Project or the Crystallography Open Database and relaxing it with the learned potential PET-OMat"}, "ground_state": {"method": "r²SCAN+rVV10", "program": "our DFT code", "energy_above_hull_meV_per_atom": 12, "magnetic_order": "none"}, "notes_on_the_results": {"notes": ["VASP then ran HSE06 on one of the defect's structures and on the perfect cell, with the atoms held. Those are the states that were stable in r²SCAN or might become so, and the hybrid hasn't tested any other charge. The valence-band top is the perfect cell's highest level, moved by r²SCAN's step from its k-point to the true top, and the gap of 2.8 eV is HSE06's by our DFT code. These values leave out spin–orbit coupling, which narrows the ground state's gap by 0.28 eV.", "The defect is neutral at every Fermi level, with no level found in the gap. No positive state was found to be stable in the gap. No negative state was found to be stable in the gap.", "Counting from the valence-band top, the study from r²SCAN+rVV10's energies, in the same gap, has no level in the gap.", "At a charge of 0, it has 4 Te at 2.63 Å, where Be had 4 Te at 2.48 Å.", "HSE06 often makes so wide a gap too narrow, by a few tenths of an eV or, in the widest, by over 2 eV, so levels may lie further from one edge or both than is given, and one just inside the true gap may be missed."], "on_the_method": {"known_error": "This sort of defect wasn't checked systematically, but donors' levels deeper than 0.1 eV were 0.3 eV from measured ones on average, and anion vacancies' 0.5 eV."}}, "run_times": {"this_property": ["Our DFT code, r²SCAN single point, 2 runs (8 atoms): 6 s (54 k-points) and 8 s (256 k-points) on 4 vCPUs (AMD EPYC).", "Our DFT code, r²SCAN single point with band energies, 2 runs (8 atoms, 54 k-points): 5 s (bands at 4 k-points) and 8 s (bands at 19 k-points) on 4 vCPUs (AMD EPYC).", "Our DFT code, HSE06 single point (8 atoms, 54 k-points): 18 s on 16 vCPUs (AMD EPYC).", "Our DFT code, r²SCAN single point with band energies (8 atoms, 5×5×5 k-mesh, bands at 4 k-points): 9 s on 4 vCPUs (AMD EPYC).", "Our DFT code, r²SCAN DFPT Γ-point phonons, permittivity and Born charges with their ground state (8 atoms, 5×5×5 k-mesh, further k-points of its own for the field's response): 93 s on 4 vCPUs (Intel Xeon Platinum 8124M).", "pydefect, finite-size charge corrections, 11 runs: 2 s each on 4 vCPUs (Intel Xeon), summing to 22 s.", "Its runs, timed or not, include those on the perfect crystal, and the semilocal search for the defect's structures."]}}